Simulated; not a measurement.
{"formula": "K4HgNp3O12", "space_group": "Im-3m", "property": "refractive index and optical absorption", "method": {"name": "r²SCAN by independent particles, moved to HSE06's gap, without excitons, local fields, phonons or spin–orbit coupling", "program": "dft", "known_error": "We have no test on magnets, and in our tests on 54 other crystals with direct gaps over 1.2 eV, it missed the refractive index measured below the gap by 3% on average."}, "notes": ["Spin–orbit coupling, which is left out, splits a partly filled f shell, and may change the gap and this spectrum markedly.", "The onsets share the error of HSE06's gap. We have no test on such magnets, and in our tests on four magnetic dioxides of actinides HSE06 missed the measured gap by 0.3 eV on average.", "The remaining notes are on the crystal's structure and ground state.", "A partly filled 5f shell has several states in r²SCAN, and a calculation can end in one that is up to 0.1 eV per atom above the lowest, with another gap and another ranking of the magnetic orders.", "The ground state's moments on neptunium are the spins alone, without the orbital moments that spin–orbit coupling brings. The real moments on neptunium, and their order, may be quite different, or they may vanish.", "r²SCAN puts the filled 5f levels of neptunium too high and the empty ones too low, so the real gap may be much wider than r²SCAN's, as it was by 1.5 to 2 eV in our tests of three dioxides.", "With spin–orbit coupling a gap in r²SCAN is usually too narrow, so it needn't be nearer the real one than the gap without.", "r²SCAN can choose the wrong magnetic order, or give one to a crystal that really has none."], "caution": "Some of these results are doubtful; see the notes after them.", "structure": {"cell": {"a": 8.542}, "sites": [["K", "8c", 0.25, 0.25, 0.25], ["Hg", "2a", 0, 0, 0], ["Np", "6b", 0, 0.5, 0.5], ["O", "12d", 0.25, 0, 0.5], ["O", "12e", 0.2747, 0, 0]], "relaxed_in": "r²SCAN", "starting_structure": "a calculated one from the Alexandria database"}, "values": {"refractive_index_at_long_wavelengths": 2.16, "electronic_permittivity": 4.68, "refractive_index_at_589_nm": 2.27, "abbe_number": null, "onset_of_direct_absorption_at_1_per_μm_eV": 3.23, "onset_above_band_gap_eV": 0.56, "onset_of_direct_absorption_at_10_per_μm_eV": 3.66, "direct_absorption_at_589_nm_per_μm": 0, "efficiency_of_an_ideal_solar_cell_0.5_μm_thick_by_direct_absorption_percent": 2.2}, "ground_state": {"method": "r²SCAN", "program": "dft", "energy_above_hull_meV_per_atom": 7, "magnetic_order": "antiferromagnetic"}, "notes_on_the_results": {"notes": ["Every transition is moved up by 1.07 eV, which makes the least direct gap 2.68 eV, as in HSE06. That is also its band gap. The calculated cell, of 40 atoms, is nearly 8 copies of a smaller one, whose bands it folds together, so the least direct gap here may be an indirect gap of that smaller cell.", "The transition across r²SCAN's least direct gap is forbidden or nearly so: its Kane energy 2|p|²/m is under 0.01 eV. The first transition at that point whose mean Kane energy is 1 eV or more lies 1.98 eV higher.", "Direct absorption that is under 1 per μm, but can still matter in a thick piece, begins at the least direct gap of 2.68 eV.", "Up to 10 eV, the mean ε₂, smoothed by 0.1 eV, has peaks of 3.8 at 3.9 eV, 4.2 at 5.3 eV and 5.7 at 6.8 eV.", "The index rises by 0.0964 from 656 to 486 nm, for an Abbe number of 13.2, which doesn't count, since the crystal absorbs at or near those wavelengths.", "Sunlight (AM1.5G) offers 4.2 mA/cm² above the band gap of 2.68 eV, of which a film 500 nm thick on a mirror, with no reflection at its front, absorbs 1.0. With only the radiative loss of a perfect absorber with that gap, a film's efficiency would be 2.2%.", "In a magnet one shift for all transitions is crude, and those within an ion's own shell, which colour many such crystals, are missing. With Np, spin–orbit coupling could lower the edge by anything from almost nothing to about 1.2 eV, and no value from this spectrum is corrected for that. If p, d or f levels of Hg and Np form a band edge, spin–orbit coupling mixes them, which can brighten a weak or forbidden transition, though not one that parity forbids. r²SCAN misplaces the f levels of Np, so the transitions from or to them are unreliable.", "The remaining notes are on the crystal's structure and ground state.", "The ground state's band edges weren't searched for again with spin–orbit coupling, so its gap with that may be too wide."]}, "run_times": {"this_property": ["HSE06 single point with band energies, 2 runs (40 atoms, 3×3×3 k-mesh, bands at 3 k-points, spin-polarised): 4.0 to 5.0 min each on 32 vCPUs.", "PBEsol+U single point, 2 runs (40 atoms, 4 k-points, spin-polarised): 15 to 31 s each on 4 vCPUs.", "PBEsol+U search for the lowest filling of the orbitals (40 atoms, 4 k-points, spin-polarised, light settings): 29 s on 4 vCPUs (Intel Xeon).", "r²SCAN single point with independent-particle optics, 2 runs (40 atoms, 54 k-points, spin-polarised): 38 s (1 k-point for the optics, 131 empty bands) and 20 min (201 empty bands, k·p interpolation between the k-points) on 16 vCPUs (Intel Xeon).", "Together these used 10 vCPU-hours."]}}